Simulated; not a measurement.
{"formula": "Ni3PdSi4", "space_group": "Pmm2", "property": "surface energy and work function", "of": {"face": "(0 1 0)", "terminations": ["NiSi, with NiSi at 1.45 Å and NiSi at 2.91 Å beneath it as cut", "PdSi, with NiSi at 1.64 Å beneath it as cut"]}, "method": {"name": "r²SCAN on a slab", "program": "dft", "known_error": "In our r²SCAN tests, work functions were 0.2 eV too low on average and up to 0.7 (37 faces of 16 crystals), and five elements' mean surface energies within 21% of measurement; compounds' are untested."}, "notes": ["The slab has no spin, so any moment that Ni would take up at the face is left out.", "The surface stress is rough: in our test on one face of a metal, it went from 0.8 to 1.9 N/m with the mesh and the thickness.", "The cut breaks 12.8 Ni–Pd (2.76 Å), 12.8 Ni–Si (2.46 Å) and 12.8 Pd–Si (2.51 Å) bonds per nm², for the two new faces together.", "The slab's two sides differ, so its energy and stress are their means, and any pair of numbers is in the order of the terminations.", "The slab is bare and stoichiometric. A learned potential (PET-OMat) chose its cut and starting positions, from which r²SCAN relaxed it, with its middle held. A reconstruction may have been missed, and no other thickness was tried."], "structure": {"cell": {"a": 3.275, "b": 6.182, "c": 4.773}, "sites": [["Ni", "1a", 0, 0, 0], ["Ni", "2h", 0.5, 0.2374, 0.3234], ["Pd", "1b", 0, 0.5, 0.0063], ["Si", "1a", 0, 0, 0.5007], ["Si", "1b", 0, 0.5, 0.5008], ["Si", "2h", 0.5, 0.2329, 0.8111]], "relaxed_in": "r²SCAN", "starting_structure": "a calculated one from the Open Quantum Materials Database", "slab": {"atoms": 24, "thickness_A": 18.5, "surface_cell": {"a": 3.27, "b": 4.77, "gamma": 90.0}}}, "values": {"mean_surface_energy_J_per_m2": 1.3, "work_function_eV": [4.8, 4.76], "mean_tensile_surface_stress_averaged_over_directions_N_per_m": 0.6, "outer_atoms_move_out_from_slab_middle_A": [{"Ni": -0.24, "Si": -0.04}, {"Si": -0.19, "Pd": -0.13}]}, "ground_state": {"method": "r²SCAN", "program": "dft", "energy_above_hull_meV_per_atom": 103, "magnetic_order": "none"}, "notes_on_the_results": {"notes": ["Another cut of this face gives 1.2 J/m².", "The remaining notes are on the crystal's structure and ground state.", "The crystal's relaxation began in space group Pm with 8 atoms in the primitive cell, and ended within 0.03 Å of the higher symmetry of space group Pmm2."]}, "run_times": {"this_property": ["The learned potential PET-OMat, first guess at the structure, which DFT may not use (8 atoms): 14 s on 4 vCPUs (Intel Xeon).", "The learned potential PET-OMat, screening and relaxations of candidate slabs, 3 runs (at most 112 atoms): from 40 s (1 face) to 2.1 min (12 faces) on 16 vCPUs (Intel Xeon), summing to 3.6 min.", "r²SCAN relaxation in a fixed cell, 4 runs (cell with vacuum): from 23 s (24 atoms, 66 k-points, 4 steps) to 2.0 min (48 atoms, 48 k-points, 6 steps) on 16 vCPUs (Intel Xeon), summing to 3.8 min.", "r²SCAN single point, 8 runs: from 18 s (8 atoms, 2,244 k-points) to 96 s (48 atoms, 108 k-points, cell with vacuum) on 16 vCPUs, summing to 6.2 min.", "Together these used 3.6 vCPU-hours.", "These runs were for 4 cuts of its faces together."]}}